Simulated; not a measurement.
{"formula": "MgZn7Se8", "space_group": "F-43m", "property": "barrier to an ion's migration", "of": {"ion": "Mg", "charge": 2, "mechanism": "vacancy", "path": "the easiest"}, "method": {"name": "r²SCAN in a supercell, on paths from nudged elastic bands in the learned potential PET-MAD", "program": "The DFT code, with UPET 0.3.1 and ASE 3.30 for the paths", "known_error": "For doubly charged ions in crystals without moments we have compared only four barriers with measurements, which plain r²SCAN missed by 0.1 to 0.3 eV, three of them too low."}, "notes": ["The barrier is the least energy, above the lowest form of one isolated vacancy, at which the hops that were found join into an endless path. The energy to make the vacancy, its binding to other defects, and zero-point motion are left out.", "The supercell has 64 atoms and repeats every 11.4 Å, with the crystal's lattice held. The vacancy is made by removing Mg²⁺, against a uniform background charge, so no polaron goes with it.", "The potential's own values, the neighbours at the saddle and the size corrections come from structures that the learned potential PET-MAD relaxed and DFT didn't. The potential was trained on r²SCAN, and has no notion of charge.", "Each energy has its own size correction, for the strain between the defect and its periodic copies, which the potential finds in a cell of 256 atoms. By a sum over point charges, the charge's interaction with its copies makes the barrier too high by about 1.6 eV divided by the static permittivity, which wasn't calculated.", "The search follows a limited number of forms and hops, and can miss a lower path.", "Fixed settings of the search for hops, unless a run says otherwise: BFGS relaxes the defect's forms to 0.015 eV/Å or for 150 steps, whichever comes first. A band starts with 5 to 9 images between its ends, and has springs of 1 eV/Å² and the improved tangent. FIRE moves it to 0.3 eV/Å or for 25 steps, and then, with its top image climbing and looser limits for the others, to 0.04 eV/Å or for 80 steps. A band that passes a resting place is split there. A top image that hasn't settled is then moved on its own, by BFGS. A hop is given up if its ends relax to other places, if over 0.12 eV/Å is left on its top image, or if an atom jumps over 2.2 Å between images. In a larger cell BFGS relaxes each form and saddle to 0.01 eV/Å or for 110 steps, with a saddle kept from moving along its band. Any band still running 120 minutes into the search is stopped, and so is any relaxation at 180 minutes.", "Fixed settings of DFT's correction of a hop: it takes up to 10 quasi-Newton steps, which start from the potential's force constants and move no atom over 0.2 Å. They end once the next is predicted to change the energy by under 0.02 eV, or 0.06 after the last that is allowed, and that change is added. A saddle whose first forces reach 0.15 eV/Å (rms) is also tested by a step off it, if any step is left.", "The remaining notes are on the crystal's structure and ground state.", "The gap in r²SCAN is typically 20 to 30% too narrow, by our tests."], "caution": "Some of these results are doubtful; see the notes after them.", "structure": {"cell": {"a": 11.402}, "sites": [["Mg", "4a", 0, 0, 0], ["Zn", "4b", 0.5, 0.5, 0.5], ["Zn", "24g", 0, 0.25, 0.25], ["Se", "16e", 0.128, 0.128, 0.128], ["Se", "16e", 0.6251, 0.6251, 0.6251]], "relaxed_in": "r²SCAN", "starting_structure": "an ordered model of a disordered alloy, made by putting other elements into a structure from the Materials Project or the Crystallography Open Database and relaxing it with the learned potential PET-OMat"}, "values": {"barrier_by_its_own_sites_alone_eV": 2.08, "path_crosses_the_crystal": "in all three directions", "hops_calculated_in_DFT": [{"between": "two Mg sites", "length_Å": 8.06, "direction": "along ⟨110⟩", "saddle_above_the_lowest_form_eV": 2.08}], "neighbours_of_the_moving_ion": {"at_the_limiting_saddle": "3 Se at 2.53 Å and 3 Zn at 3.21 to 3.30 Å", "nearest_other_atom_there": "Se at 3.48 Å", "nearest_Se_there_had_they_not_moved": "2.27 to 2.43 Å", "nearest_Se_when_it_is_on_its_lattice_site": "4 at 2.53 Å"}, "size_correction_in_the_barrier_eV": -0.09, "by_the_learned_potential_alone": {"barrier_by_its_own_sites_alone_eV": 2.11, "energies_along_the_limiting_hop_without_size_correction_eV": [0.0, 0.38, 1.35, 1.98, 2.2, 1.87, 2.19, 1.99, 1.4, 0.37, 0.0], "limiting_hop_bows_by_Å": 0.9}}, "ground_state": {"method": "r²SCAN", "program": "dft", "energy_above_hull_meV_per_atom": 9, "magnetic_order": "none"}, "notes_on_the_results": {"notes": ["Only hops between Mg's own sites were tried, and the limiting one is 8.06 Å long, while Zn has like sites 4.03 Å from them. A path by way of those is probably lower, so this needn't be Mg's real barrier. In three zinc-blende alloys, an ion's barrier by such long hops was 1.7 to 2.3 times that by short ones, at a composition where it had most of the sites.", "For the vacancy and the saddle, DFT's energy is that of a structure which the potential relaxed and DFT didn't, since DFT's forces on it were already small. The search tries no hop longer than 8.9 Å, and the 2.08 eV hop is nearly that long, so it may have missed a lower path.", "In the potential, and before any correction for the cell's size, the limiting hop has a resting place on the way, 0.33 eV below the saddle.", "On the potential's vacancy and saddle, r²SCAN found forces of 0.06 eV/Å (rms), so small that the energy to be gained by relaxing was only estimated.", "In the supercell the potential has 2.20 eV for the saddle that limits its own easiest path, and on the same structures, with no atom moved, a second potential, PET-OMat, has 1.96 eV."]}, "run_times": {"this_property": ["The learned potential PET-MAD, relaxations and nudged elastic bands for a vacancy's hops (63 atoms, at least 1 path, minima and saddles relaxed again with 255 atoms): 5.2 min on 16 vCPUs (Intel Xeon).", "The learned potential PET-MAD, finite-difference Hessian to precondition DFT's steps, 2 runs (63 atoms): 41 to 42 s each on 4 vCPUs.", "r²SCAN single point, 2 runs (63 atoms, 1 k-point, charged cell): 29 to 30 s each on 4 vCPUs (AMD EPYC).", "Together these used 92 vCPU-minutes."]}}